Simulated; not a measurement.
{"formula": "Ni2RhPt3", "space_group": "P4/mmm", "property": "magnetocrystalline anisotropy and orbital moments", "method": {"name": "r²SCAN with spin–orbit coupling, in the projected form, by second variation, summed by tetrahedra", "program": "dft", "known_error": "On 20 ferromagnetic metals in our tests, given their measured structures and orders, it had the measured easy direction for 16 and the anisotropy constant within a factor of two for 10, but another order can reverse its sign. r²SCAN has no unique form for spins that can tilt. On 60 random magnets with small cells, in the DFT code but with smearing, older PAW data and coarser k-meshes, the spin–orbit part in its multicollinear form, which we trust less, differed from the projected form's by a median of 21%, and had the other sign for 6. In the projected form, second variation came within 10% of self-consistent runs for 56 of the 58 of those that had both."}, "notes": ["The anisotropy field is 2K/M, the magnetic hardness is √(K/μ₀M²), and the bound on the energy product is for a coercivity as large as that field.", "With so heavy an element, second variation can be a third off a self-consistent result.", "The anisotropy is for 0 K, and includes the dipolar energy. We haven't tested the orbital moments against measurements.", "An element's sites are numbered as they come in the structure.", "The remaining notes are on the crystal's structure and ground state.", "The magnetic orders were compared without spin–orbit coupling, which is strong on Rh, and can change which is lowest.", "r²SCAN can give a metal moments that are too large, or that the real one lacks, and can choose the wrong order."], "values": {"anisotropy_constant_MJ_per_m3": 2.93, "anisotropy_energy_meV_per_magnetic_atom": 0.5, "easy_axis": "c", "direction_is_clear_of_the_k_point_error": true, "anisotropy_field_T": 13, "magnetic_hardness_parameter": 3.38, "bound_on_the_energy_product_kJ_per_m3": 64, "spin_magnetisation_T": 0.57, "orbital_moments_μB": {"spins along c": {"Ni": 0.056, "Rh": 0.06, "Pt1": 0.089, "Pt2": 0.088}, "spins along [110]": {"Ni": 0.02, "Rh": 0.039, "Pt1": 0.114, "Pt2": 0.112}}}, "structure": {"cell": {"a": 2.714, "c": 11.114}, "sites": [["Ni", "2g", 0, 0, 0.3393], ["Rh", "1a", 0, 0, 0], ["Pt", "1d", 0.5, 0.5, 0.5], ["Pt", "2h", 0.5, 0.5, 0.1789]], "relaxed_in": "r²SCAN", "starting_structure": "a calculated one from the Alexandria database"}, "ground_state": {"method": "r²SCAN", "program": "dft", "energy_above_hull_meV_per_atom": 11, "magnetic_order": "ferromagnetic"}, "notes_on_the_results": {"notes": ["Spin–orbit coupling is added to the collinear state by second variation. In r²SCAN the spin moments within atomic spheres are Ni 1.01, Rh 0.91, Pt1 0.40, Pt2 0.44 μB. The magnetic atoms are taken to be those of Ni and Rh.", "The easy axis is c. Spins at right angles to it, along [110], cost 0.50 meV per magnetic atom more, so K = 2.93 MJ/m³, to within about 0.23 from the k-points and how they are summed.", "In meV per magnetic atom, the energy along [110] less that along c is made of +0.56 from spin–orbit coupling in second variation with smearing, −0.06 from removing the smearing and +0.00 from the dipolar fields between the atoms (without a sample's shape). Half the change in each element's spin–orbit energy is Ni +0.37, Rh −0.15, Pt +0.32. That splits what two elements cause together equally between them, and would add up to the first part if second order were exact.", "Orbital moments are means over a site's atoms, projected on orthogonalised (Löwdin) atomic orbitals, in second variation, and positive where parallel to the atom's spin.", "The dipolar part is summed over the spin density of the run without spin–orbit coupling. It leaves out each atom's field on itself, taking an atom to be all the points that lie nearest to it.", "In its projected form, r²SCAN sees the spin density only along the direction that is being tested, so a tilt of the spins away from that direction has no exchange field.", "The finest k-mesh has 17,496 points. The directions' energies are summed on it by tetrahedra, which have no smearing but converge more slowly with the k-mesh. The density, the spin and orbital moments and the elements' shares have a Gaussian smearing of 0.1 eV. The PAW data and the cutoff, of 627 eV, are the defaults of the DFT code."]}, "run_times": {"this_property": ["r²SCAN single point (6 atoms, 648 k-points, spin-polarised): 19 s on 4 vCPUs (Intel Xeon).", "NumPy and SciPy, dipolar sum over the spin density: 2 s on 4 vCPUs (Intel Xeon).", "r²SCAN single point with force-theorem magnetic anisotropy, continued from the converged state, 2 runs (6 atoms, 648 k-points, spin-polarised): 2.9 min (5,184-point k-mesh for the non-self-consistent bands) and 5.7 min (17,496-point k-mesh for the non-self-consistent bands) on 4 vCPUs (Intel Xeon).", "Together these used 36 vCPU-minutes."]}}